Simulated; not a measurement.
{"formula": "Nb8Fe2PdSb4", "space_group": "I-42m", "property": "orbital make-up of the electronic states", "method": {"name": "r²SCAN, with Löwdin's projections of the states", "program": "our DFT code", "known_error": "In our tests on 61 crystals, our DFT code and VASP agreed within 0.05 eV on a centre and 1 point on a share nine times in ten, but another choice of orbitals often changes a share by 10 to 60% of itself, and typically moves a centre by 0.1 eV, or by 0.3 for an early metal's d and 0.7 for a metal's p."}, "notes": ["Our DFT code projects the states on free atoms' orbitals, made orthogonal by Löwdin's method, and our own script averages over energy, so counts and shares are approximate.", "A shell's centre is the mean energy of the middle 80% of its filled states, over all its element's atoms, and its marks are the means around their 10% and 90% points. Its count includes its share of the bonds, so a formally empty shell has one too.", "Energies are from the Fermi level, and states are counted down to −12 eV, or −17 for Nb 4d, Sb 5s and Sb 5p. A shell may have gaps between its marks, so its centre is a mean and needn't be a level. Weight in a distant band can pull a mark far out, and the centre too.", "Densities of states are of both spins, and are converged to about 5%, except beside narrow peaks and in dips. Those at the Fermi level are averaged over about 0.1 eV, so beside a steep edge they take in its tail.", "The rest of the states lies in shells that aren't named, such as most elements' outer s, or in no orbital, as between the atoms. Most metals' empty p shells aren't projected on, so their neighbours' counts and shares take in part of that weight.", "These states are calculated without spin–orbit coupling, which would split Sb 5p.", "The remaining notes are on the crystal's structure and ground state.", "r²SCAN puts the magnetic metals Cr, Fe and Co too low in energy beside many of their compounds, so one that has been made can seem unstable, most of all where that element is among its competing phases.", "r²SCAN can give a metal moments that are too large, or that the real one lacks, and can choose the wrong order."], "caution": "The crystal's structure or ground state is in some doubt; see the notes after the results.", "values": {"filled_shells": {"Nb 4d": {"electrons_per_atom": 4.4, "centre_eV": -2.32, "lower_mark_eV": -5.2, "upper_mark_eV": -0.7}, "Fe 3d": {"electrons_per_atom": 6.6, "centre_eV": -2.91, "lower_mark_eV": -4.2, "upper_mark_eV": -0.8}, "Pd 4d": {"electrons_per_atom": 9.4, "centre_eV": -3.6, "lower_mark_eV": -5.2, "upper_mark_eV": -1.9}, "Sb 5s": {"electrons_per_atom": 1.4, "centre_eV": -10.59, "lower_mark_eV": -11.3, "upper_mark_eV": -7.0}, "Sb 5p": {"electrons_per_atom": 3.5, "centre_eV": -3.97, "lower_mark_eV": -5.8, "upper_mark_eV": -1.4}}, "states_at_the_fermi_level_per_eV_per_atom": 0.39, "mean_states_per_eV_per_atom_in_ranges_from_the_fermi_level": {"−1.5 to 0 eV": 0.78, "−0.3 to 0 eV": 0.3, "0 to 0.3 eV": 0.85, "0 to 1.5 eV": 0.78}, "shares_at_the_fermi_level_percent": {"Nb 4d": 67, "Fe 3d": 22, "Sb 5p": 4, "Pd 4d": 1, "the rest": 5}, "states_at_the_fermi_level_per_eV_per_atom_of_its_element": {"Nb 4d": 0.5, "Fe 3d": 0.65, "Pd 4d": 0.073, "Sb 5s": 0.005, "Sb 5p": 0.054}}, "structure": {"cell": {"a": 10.552, "c": 4.961}, "sites": [["Nb", "16j", 0.0819, 0.2944, 0.2432], ["Fe", "4c", 0, 0.5, 0], ["Pd", "2a", 0, 0, 0], ["Sb", "8i", 0.1508, 0.1508, 0.7255]], "relaxed_in": "r²SCAN", "starting_structure": "a calculated one from the Alexandria database"}, "ground_state": {"method": "r²SCAN", "program": "our DFT code", "energy_above_hull_meV_per_atom": 56, "magnetic_order": "antiferromagnetic"}, "notes_on_the_results": {"notes": ["Within 1.5 eV of the Fermi level the density of states, per eV and atom and averaged over about 0.1 eV, is highest (1.27) at −1.10 eV. It stays above half of that from −2.68 to −0.93 eV, which reaches beyond those 1.5 eV. Within 1.5 eV of the Fermi level it is lowest (0.27) at −0.10 eV.", "The remaining notes are on the crystal's structure and ground state.", "Against the structure on which the magnetic orders were first compared, the lowest one's relaxation strains the crystal by up to 1.4%."]}, "run_times": {"this_property": ["Our DFT code, r²SCAN single point with density of states (15 atoms, 8×8×8 k-mesh, 15×15×15 k-mesh for the density of states, spin-polarised): 19 min on 16 vCPUs (Intel Xeon)."]}}